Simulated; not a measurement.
{"formula": "Hf2TiAuN", "space_group": "P4/mmm", "property": "magnetic ground state among collinear orders", "method": {"name": "r²SCAN", "program": "dft", "known_error": "On metals with no moment on V to Ni or in an f shell in our tests, it told rightly whether a magnet has a net moment or is an antiferromagnet in 4 of 7, gave moments to 7 of 18 that have no magnetic order, and made weak magnets' moments several times too large. Its competing phases and elements may have used any of our builds. Put on one zero, their energies agreed within 0.13 meV per atom in nine of ten, but about one magnetic run in fifty ended in another state."}, "notes": ["The moments are spins alone, and a site's is that within a sphere whose radius is about 0.4 of its atom's shortest bond.", "The values with spin–orbit coupling rest on a further run, with no atom moved and the spins started along c. All the others leave it out.", "r²SCAN can give a metal moments that are too large, or that the real one lacks, and can choose the wrong order."], "caution": "Some of these results are doubtful; see the notes after them.", "values": {"magnetic_order": "antiferromagnetic", "kind_of_order_is_decided_in_this_method": true, "net_moment_μB_per_formula_unit": 0.0, "site_moments_μB": {"Hf": [0.04, -0.04, 0.0], "Ti": [0.48, -0.48]}, "with_spin_orbit": {"sizes_of_spin_moments_μB": {"Ti": 0.47}}, "without_it_on_the_same_k_points": {"sizes_of_spin_moments_μB": {"Ti": 0.46}}, "list_of_orders": [{"order": "the ground state's order (spins opposed in none of the Ti–Ti pairs at 4.09 Å and half at 4.41 Å)", "energy_meV_per_magnetic_atom": -17.1}, {"order": "spins opposed in none of the Ti–Ti pairs at 4.09 Å and all at 4.41 Å", "energy_meV_per_magnetic_atom": -5.1}, {"order": "parallel spins", "energy_meV_per_magnetic_atom": 0}, {"order": "spins opposed in all of the Ti–Ti pairs at 4.09 Å and all at 4.41 Å", "energy_meV_per_magnetic_atom": 1.1}]}, "structure": {"cell": {"a": 4.413, "c": 4.091}, "sites": [["Hf", "2e", 0, 0.5, 0.5], ["Ti", "1a", 0, 0, 0], ["Au", "1c", 0.5, 0.5, 0], ["N", "1b", 0, 0, 0.5]], "relaxed_in": "r²SCAN", "starting_structure": "a calculated one from the Alexandria database"}, "ground_state": {"method": "r²SCAN", "program": "dft", "energy_above_hull_meV_per_atom": 42}, "notes_on_the_results": {"notes": ["By their coarse meshes of k-points, the list's energies can be several meV off.", "Spins are parallel out to 4.09 Å, and opposed in half of the Ti–Ti pairs at 4.41 Å and in half at 6.02 Å. The spins form alternating (100) layers, 4.4 Å apart. The pairs that N bridges at over 140° are Ti–N–Ti at 4.09 Å (180°), all parallel.", "This is the lowest state found from seven collinear starts. The list's distances and energies, per Ti, are from rougher runs with fewer k-points, on the structure relaxed from parallel spins. With the two compared states relaxed and with the full k-points, this state lies 11.6 meV per Ti below parallel spins. The list leaves out further states, from +15.9 up."]}}